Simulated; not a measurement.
{"formula": "MgBe2N2", "space_group": "P-3m1", "property": "electric field gradients and quadrupole couplings", "method": {"name": "r²SCAN", "program": "dft", "known_error": "In our tests on 74 crystals, 83 quadrupole couplings of various elements lay typically 10% from the measured ones, and within 25% four times in five, though small ones can be far off."}, "notes": ["The gradients are for atoms at rest. Vzz is the tensor's principal value of largest size. A coupling is the size of eQVzz/h, for the isotope's tabulated quadrupole moment Q (Stone, IAEA, INDC(NDS)-0833, 2021).", "The remaining notes are on the crystal's structure and ground state.", "The gap in r²SCAN is typically 20 to 30% too narrow, by our tests."], "structure": {"cell": {"a": 2.939, "c": 5.06}, "sites": [["Mg", "1a", 0, 0, 0], ["Be", "2d", "1/3", "2/3", 0.3721], ["N", "2d", "1/3", "2/3", 0.7226]], "relaxed_in": "r²SCAN", "starting_structure": "a measured one from the Crystallography Open Database"}, "values": {"sites": {"Mg": {"Vzz_1e21_V_per_m2": -0.62, "asymmetry": 0.0, "isotope": "25Mg", "quadrupole_coupling_size_MHz": 3.0, "highest_NQR_line_MHz": 0.901}, "Be": {"Vzz_1e21_V_per_m2": 0.135, "asymmetry": 0.0, "isotope": "9Be", "quadrupole_coupling_size_MHz": 0.173, "highest_NQR_line_MHz": 0.087}, "N": {"Vzz_1e21_V_per_m2": 0.61, "asymmetry": 0.0, "Vzz_axis": "along c (towards a neighbouring Be)", "isotope": "14N", "quadrupole_coupling_size_MHz": 0.3, "highest_NQR_line_MHz": 0.225}}}, "ground_state": {"method": "r²SCAN", "program": "dft", "energy_above_hull_meV_per_atom": 0, "magnetic_order": "none"}, "notes_on_the_results": {"notes": ["By Löwdin's projections, N's p orbital along the axis of Vzz holds 1.56 electrons, and the two across it 1.50 each on average. These counts move charge from anions to cations, so they compare only between sites with like neighbours, and to about 0.03 electron. In our tests an imbalance of under 0.2 electron followed the gradient poorly."]}, "run_times": {"this_property": ["r²SCAN single point with electric field gradients (5 atoms, 1,352 k-points): 4 s on 4 vCPUs (AMD EPYC).", "r²SCAN single point (5 atoms, 1,352 k-points): 4 s on 4 vCPUs (AMD EPYC).", "Together these used 32 vCPU-seconds."]}}